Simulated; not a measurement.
{"formula": "Bi2Pd(SeO3)4", "space_group": "P2_1/c", "property": "surface energy and band edges", "of": {"face": "(1 0 -1)", "termination": "half a plane of Se2O4, with O at 0.47 Å, Bi at 0.72 Å, O at 1.07 Å, SeO at 1.52 Å, PdO2 at 1.84 Å, SeO at 2.16 Å, O at 2.61 Å, Bi at 2.96 Å, O at 3.21 Å, Se2O4 at 3.70 Å and O at 4.19 Å beneath it as cut"}, "method": {"name": "r²SCAN on a slab, with HSE06 for the band edges that are marked so", "program": "dft", "known_error": "In our tests on ten faces, ionisation energies were on average 0.4 eV off in HSE06 and 0.8 in r²SCAN, and up to 1.1 and 1.7 too low (MgO), and seven faces' affinities 0.3 and 0.4 eV off on average, and up to 0.9 and 1.2; the surface energy is untested."}, "notes": ["The band edges are the crystal's own, and leave out the face's states in the gap.", "The cut leaves half of one plane on each side, and a face that ends in a whole plane can have very different values.", "The cut breaks 7.4 Bi–O (2.27 to 2.45 Å) and 2.5 Se–O (1.71 Å) bonds per nm², for the two new faces together.", "The slab is bare and stoichiometric. A learned potential (PET-OMat) chose its cut and starting positions, from which r²SCAN relaxed it, with its middle held. A reconstruction may have been missed."], "caution": "Some of these results are doubtful; see the notes after them.", "values": {"surface_energy_J_per_m2": 0.43, "ionisation_energy_eV": 6.12, "electron_affinity_eV": 3.81, "ionisation_energy_hse06_eV": 7.07, "electron_affinity_hse06_eV": 3.19, "gap_at_face_eV": 2.01, "filled_surface_states_above_valence_top_eV": 0.3, "tensile_surface_stress_averaged_over_directions_N_per_m": 0.5, "outer_atoms_move_out_from_slab_middle_A": {"O": {"least": -0.22, "greatest": -0.12}, "Se": 0.02}}, "structure": {"cell": {"a": 10.84, "b": 7.235, "c": 8.133, "beta": 109.7}, "sites": [["Bi", "4e", 0.4063, 0.122, 0.2563], ["Pd", "2a", 0, 0, 0], ["Se", "4e", 0.135, 0.1703, 0.3876], ["Se", "4e", 0.3151, 0.6738, 0.3633], ["O", "4e", 0.0647, 0.119, 0.8201], ["O", "4e", 0.1557, 0.0984, 0.194], ["O", "4e", 0.2963, 0.2178, 0.4802], ["O", "4e", 0.3257, 0.6166, 0.5698], ["O", "4e", 0.4078, 0.5151, 0.3044], ["O", "4e", 0.427, 0.6445, 0.9194]], "relaxed_in": "r²SCAN", "starting_structure": "a calculated one from the Materials Project", "slab": {"atoms": 114, "thickness_A": 22.3, "surface_cell": {"a": 7.23, "b": 11.14, "gamma": 90.0}}}, "ground_state": {"method": "r²SCAN", "program": "dft", "energy_above_hull_meV_per_atom": 0, "magnetic_order": "none"}, "notes_on_the_results": {"notes": ["Relaxing forms new Se–O bonds of 1.71 Å in place of severed ones.", "It moves O atoms by up to 1.5 Å, so the values are of a face that has rearranged, and may no longer end as it was cut.", "The values leave out spin–orbit coupling, which takes the crystal's gap from 2.31 to 2.22 eV, and can move both band edges.", "The remaining notes are on the crystal's structure and ground state.", "Without spin–orbit coupling, a wide gap in r²SCAN of an oxide of Bi is typically within about 10% of the measured edge of absorption."]}, "run_times": {"this_property": ["The learned potential PET-OMat, first guess at the structure, which DFT may not use (38 atoms): 17 s on 4 vCPUs (AMD EPYC).", "The learned potential PET-OMat, screening and relaxations of candidate slabs, 5 runs: from 2.1 min (at most 128 atoms, 1 face) to 12 min (at most 128 atoms, 13 faces) on 16 vCPUs, summing to 29 min.", "r²SCAN single point, 16 runs: from 8 s (38 atoms, 24 k-points) to 14 min (190 atoms, 21 k-points, cell with vacuum) on 16 vCPUs, summing to 38 min.", "r²SCAN relaxation in a fixed cell, 4 runs (6 k-points, cell with vacuum): from 40 s (76 atoms, 6 steps) to 2.2 min (114 atoms, 8 steps) on 16 vCPUs (AMD EPYC), summing to 5.7 min.", "r²SCAN single point with band energies, 2 runs (114 atoms, cell with vacuum): 1.7 min (9 k-points, bands at 16 k-points) and 2.4 min (6 k-points, bands at 14 k-points) on 16 vCPUs (AMD EPYC).", "r²SCAN single point with band energies, 2 runs (38 atoms, bands at 1 k-point): 25 s (12 k-points) and 29 s (18 k-points) on 4 vCPUs (AMD EPYC).", "HSE06 single point with band energies (38 atoms, 18 k-points, bands at 1 k-point): 38 s on 32 vCPUs (AMD EPYC).", "HSE06 single point, 2 runs (76 atoms, 4 k-points, cell with vacuum): 2.0 to 3.8 min each on 16 vCPUs.", "Together these used 22 vCPU-hours.", "These runs were for 4 cuts of its faces together."]}}